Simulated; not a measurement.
{"formula": "CsIrHF6", "space_group": "P1", "property": "Mössbauer parameters", "of": {"nucleus": "193Ir"}, "method": {"name": "r²SCAN", "program": "dft", "known_error": "These runs use the DFT code's usual PAW data, as the ground state did."}, "notes": ["The hyperfine field rests on the calculated magnetic order, leaves out its orbital and dipolar parts, which can be as large, and isn't given as a value. It has hardly been tested at this nucleus, and may be several times off.", "Spin–orbit coupling is left out, which can move the gradients at and beside Ir. In our tests it moved some heavy elements' by next to nothing, and Bi's in Bi₂Se₃ by over half.", "The gradients are those of the magnetic state, whose order, uneven filling of the orbitals or slight distortion can give a site a gradient or an asymmetry that the structure's symmetry forbids.", "The gradient at Ir depends on how its open d shell is filled, which spin–orbit coupling, left out here, can change. In our tests on four salts of Fe with nearly degenerate d orbitals, the splittings were mostly 1.6 to 3 times too large.", "The remaining notes are on the crystal's structure and ground state.", "The magnetic orders were compared without spin–orbit coupling, which is strong on Ir, and can change which is lowest.", "r²SCAN can choose the wrong magnetic order, or give one to a crystal that really has none."], "caution": "The crystal's structure or ground state is in some doubt; see the notes after the results.", "values": {"sites": {"Ir": {"isomer_shift_mm_per_s": -1.71, "quadrupole_splitting_mm_per_s": -4.98, "Vzz_1e21_V_per_m2": -30.0, "asymmetry": 0.69, "Vzz_axis": "towards a neighbouring F", "contact_hyperfine_field_T": null}}}, "structure": {"cell": {"a": 4.885, "b": 6.348, "c": 5.75, "alpha": 74.63, "beta": 73.8, "gamma": 62}, "sites": [["Cs", "1a", 0, 0, 0], ["Ir", "1a", 0.5044, 0.4825, 0.4883], ["H", "1a", 0.8597, 0.6474, 0.6389], ["F", "1a", 0.0276, 0.7216, 0.5751], ["F", "1a", 0.3928, 0.4015, 0.2481], ["F", "1a", 0.4239, 0.244, 0.7435], ["F", "1a", 0.5881, 0.7318, 0.2508], ["F", "1a", 0.6428, 0.5812, 0.7244], ["F", "1a", 0.9339, 0.2493, 0.4162]], "relaxed_in": "r²SCAN", "starting_structure": "a calculated one from the Alexandria database"}, "ground_state": {"method": "r²SCAN", "program": "dft", "energy_above_hull_meV_per_atom": 39, "magnetic_order": "ferromagnetic", "kind_of_order_is_decided_in_this_method": false}, "notes_on_the_results": {"notes": ["The parameters are for atoms at rest. Velocities are for the γ ray of 73 keV. The splitting has the sign of eQVzz, for the ground level's tabulated quadrupole moment Q of +751 mb (Stone, IAEA, INDC(NDS)-0833, 2021).", "At Ir the calculation gives a contact hyperfine field of −45.1 T, counted as positive along the crystal's net spin moment.", "By Löwdin's projections in the DFT code, Ir's d orbitals hold 6.75 electrons, and dxy + dx²−y² − (dxz + dyz)/2 − dz² is −0.63, with z along the axis of Vzz. These counts move charge from anions to cations, so they compare only between sites with like neighbours, and to about 0.03 electron. A positive imbalance makes Vzz more positive, but uneven p orbitals, which aren't counted, often outweigh it.", "The isomer shift is against Ir metal, from the density at the nucleus by a straight line that is fitted to the measured shifts of 7 sites. So few sites make the known error itself unsure, and five of them are complex ions, which we calculated in salts of our own choice.", "The remaining notes are on the crystal's structure and ground state.", "The magnetic order is undecided, since the lowest states are too close to rank with confidence.", "Without a U, the gap in r²SCAN of a compound with moments on an open d shell can be several times too narrow.", "We don't give the band gap with spin–orbit coupling, which is in doubt."]}, "run_times": {"this_property": ["r²SCAN single point with electric field gradients (9 atoms, 288 k-points, spin-polarised): 2.0 min on 4 vCPUs (Intel Xeon).", "r²SCAN single point (9 atoms, 288 k-points, spin-polarised): 54 s on 16 vCPUs (Intel Xeon).", "Together these used 23 vCPU-minutes."]}}